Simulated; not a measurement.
{"formula": "CaHfO3", "space_group": "P4mm", "property": "lattice thermal conductivity", "of": {"temperature_K": 300}, "method": {"name": "harmonic phonons by finite displacements in r²SCAN", "program": "Our DFT code for the forces and phonopy 4.13 for the interpolation, with our own scripts for the force constants and sums", "known_error": "In our tests of r²SCAN, 11 of 136 crystals with a measured structure had an imaginary mode, and in 7 crystals whose lowest mode was at 20i to 73i cm⁻¹, VASP's lay within 9 cm⁻¹ of it."}, "notes": ["The values leave out spin–orbit coupling.", "The remaining notes are on the crystal's structure and ground state.", "The gap in r²SCAN is typically 20 to 30% too narrow, by our tests."], "caution": "Some of these results are doubtful; see the notes after them.", "structure": {"cell": {"a": 4.041, "c": 4.233}, "sites": [["Ca", "1a", 0, 0, 0], ["Hf", "1b", 0.5, 0.5, 0.6009], ["O", "1b", 0.5, 0.5, 0.136], ["O", "2c", 0.5, 0, 0.6801]], "relaxed_in": "r²SCAN", "starting_structure": "a guess, made by putting other elements into a known structure and scaling its cell"}, "values": {"conductivity_W_per_m_K": null}, "ground_state": {"method": "r²SCAN", "program": "our DFT code", "energy_above_hull_meV_per_atom": 131, "magnetic_order": "none"}, "notes_on_the_results": {"notes": ["No conductivity was calculated, since the Boltzmann equation needs every phonon to be real.", "There are imaginary modes at 12 of the 18 wavevectors that were calculated. The lowest calculated mode is 169i cm⁻¹ at A. It has 84% of its kinetic energy on O and 13% on Ca. O moves furthest. So the crystal would distort at 0 K, unless zero-point motion prevents it. Heat can make such a structure stable, which harmonic phonons can't show.", "The remaining notes are on the crystal's structure and ground state.", "The crystal's relaxation moved far from the starting structure.", "The crystal lies 131 meV per atom above another structure of this formula, one from the Materials Project in space group Pnma."]}, "run_times": {"this_property": ["Our DFT code, r²SCAN single point, 96 runs: from 6 s (5 atoms, 128 k-points) to 30 s (20 atoms, 32 k-points) on 4 vCPUs (AMD EPYC), summing to 31 min.", "Our DFT code, r²SCAN DFPT permittivity and Born charges with their ground state (5 atoms, 128 k-points, further k-points of its own for the field's response): 12 s on 4 vCPUs (AMD EPYC).", "phonopy, phonon spectrum and thermal properties from given force constants (5 atoms): 2 s on 4 vCPUs (Intel Xeon).", "phonopy, phonon density of states from given force constants (5 atoms): 5 s on 4 vCPUs (Intel Xeon).", "Together these used 2.1 vCPU-hours."]}}